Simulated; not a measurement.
{"formula": "Ca2ThPuN4", "space_group": "P2/m", "property": "band gap", "method": {"name": "HSE06, without phonons or spin–orbit coupling", "program": "dft", "known_error": "We have no test on such magnets, and in our tests on four magnetic dioxides of actinides HSE06 missed the measured gap by 0.3 eV on average."}, "notes": ["Whether the gap is direct is judged in the zone of the magnetic cell, which is twice as large as the crystal's primitive cell and folds its bands.", "Spin–orbit coupling, which is left out, splits a partly filled f shell, and may change this gap markedly.", "The remaining notes are on the crystal's structure and ground state.", "A partly filled 5f shell has several states in r²SCAN, and a calculation can end in one that is up to 0.1 eV per atom above the lowest, with another gap and another ranking of the magnetic orders.", "r²SCAN puts the filled 5f levels of plutonium too high and the empty ones too low, so the real gap may be much wider than r²SCAN's.", "r²SCAN can choose the wrong magnetic order, or give one to a crystal that really has none."], "caution": "The crystal's structure or ground state is in some doubt; see the notes after the results.", "structure": {"cell": {"a": 6.119, "b": 3.583, "c": 6.205, "beta": 109.92}, "sites": [["Ca", "1a", 0, 0, 0], ["Ca", "1f", 0, 0.5, 0.5], ["Th", "1e", 0.5, 0.5, 0], ["Pu", "1g", 0.5, 0, 0.5], ["N", "2m", 0.2726, 0, 0.7542], ["N", "2n", 0.2816, 0.5, 0.271]], "relaxed_in": "r²SCAN", "starting_structure": "a calculated one from the Alexandria database"}, "values": {"band_gap_eV": 1.72, "gap_type": "direct", "least_direct_gap_eV": 1.72, "band_gap_with_spin_orbit_eV": null}, "ground_state": {"method": "r²SCAN", "program": "dft", "energy_above_hull_meV_per_atom": 20, "band_gap_eV": 0.81, "band_gap_with_spin_orbit_eV": 0.79, "magnetic_order": "antiferromagnetic", "kind_of_order_is_decided_in_this_method": false}, "notes_on_the_results": {"notes": ["HSE06 with spin–orbit coupling isn't set up here for magnets. The change that the coupling makes in r²SCAN would leave a gap of 1.71 eV, but what it does to this partly filled shell there needn't hold in HSE06.", "The remaining notes are on the crystal's structure and ground state.", "The ground state's moments on plutonium are the spins alone, without the orbital moments that spin–orbit coupling brings. The real moments on plutonium, and their order, may be quite different, or they may vanish.", "The magnetic order is undecided, since the lowest states are too close to rank with confidence.", "The gap depends on the order: in r²SCAN and on the same k-points, another state, with a net moment of 4.0 μB per formula unit, has a gap that is 0.32 eV narrower."]}, "run_times": {"this_property": ["HSE06 single point with band energies, 2 runs (16 atoms, 30 k-points, bands at 6 k-points, spin-polarised): 6.6 to 8.9 min each on 16 vCPUs (Intel Xeon).", "PBEsol+U single point, 2 runs (16 atoms, 8 k-points, spin-polarised): 13 to 15 s each on 4 vCPUs (Intel Xeon).", "PBEsol+U search for the lowest filling of the orbitals (16 atoms, 8 k-points, spin-polarised, light settings): 58 s on 4 vCPUs (Intel Xeon).", "Together these used 4.2 vCPU-hours."]}}